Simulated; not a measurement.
{"formula": "Cd3ZnTe4", "space_group": "P-43m", "property": "core-level binding energy in X-ray photoemission", "of": {"line": "Zn 2p3/2"}, "method": {"name": "HSE06 without the valence electrons' spin–orbit coupling, with a core electron taken out of one atom in a supercell of 32 atoms, and the valence electrons relaxed (ΔSCF)", "program": "dft", "known_error": "In our tests without moments, this calculation in HSE06 put 15 measured lines of elements past Ti too low by 0.4 to 2.8 eV, so only differences between one element's crystals should be set against measurements."}, "notes": ["The hole leaves the supercell charged. The DFT code adds 0.27 eV for its periodic images, with the electrons' permittivity of 7.6 that it gives in r²SCAN.", "Counted from the valence band's top, an energy tells as much of that top as of the atom's charge, and a spectrum that is counted from the Fermi level would lie higher.", "If the valence band's top is mainly of the p states of Te, spin–orbit coupling would raise it, and the energy with it, by tenths of an eV.", "The energies are the calculation's own, with no measured line to set their scale. In the supercell, the DFT code's search for a lower state of the electrons was off. Satellites, vibrations and surfaces are left out.", "The remaining notes are on the crystal's structure and ground state.", "The gap in r²SCAN+rVV10 is typically 20 to 30% too narrow, by our tests.", "With spin–orbit coupling a gap in r²SCAN+rVV10 is usually too narrow, so it needn't be nearer the real one than the gap without."], "values": {"binding_energy_from_the_valence_band_top_eV": 1018.63, "counted_from": "the valence band's top"}, "structure": {"cell": {"a": 6.406}, "sites": [["Cd", "3c", 0, 0.5, 0.5], ["Zn", "1a", 0, 0, 0], ["Te", "4e", 0.2393, 0.2393, 0.2393]], "relaxed_in": "r²SCAN+rVV10", "starting_structure": "an ordered model of a disordered alloy, made by putting other elements into a structure from the Materials Project or the Crystallography Open Database and relaxing it with the learned potential PET-OMat"}, "ground_state": {"method": "r²SCAN+rVV10", "program": "dft", "energy_above_hull_meV_per_atom": 8, "magnetic_order": "none"}, "notes_on_the_results": {"notes": ["The same calculation in plain r²SCAN gives 1024.15 eV. Part of that difference is the core's own, and alike in all of the element's crystals."]}, "run_times": {"this_property": ["HSE06 single point (8 atoms, 32 k-points): 15 s on 16 vCPUs (AMD EPYC).", "r²SCAN DFPT permittivity and Born charges with their ground state (8 atoms, 5×5×5 k-mesh, 7×7×7 k-mesh for the density and further k-points of its own for the field's response): 44 s on 16 vCPUs (AMD EPYC).", "pydefect, image-charge correction: 2 s on 4 vCPUs (AMD EPYC).", "HSE06 ΔSCF core-level binding energy from a ground state and a spin-polarised core-hole run (32 atoms, 2×2×2 k-mesh): 5.7 min on 32 vCPUs (AMD EPYC).", "r²SCAN+rVV10 single point (8 atoms, 32 k-points): 6 s on 4 vCPUs (AMD EPYC).", "r²SCAN single point (8 atoms, 32 k-points): 6 s on 4 vCPUs (AMD EPYC).", "r²SCAN ΔSCF core-level binding energy from a ground state and a spin-polarised core-hole run (32 atoms, 2×2×2 k-mesh): 31 s on 16 vCPUs (AMD EPYC).", "Together these used 3.4 vCPU-hours."]}}